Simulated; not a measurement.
{"formula": "Cs2Pb2S3", "space_group": "P2_1/c", "property": "spin–orbit splittings at the band edges", "method": {"name": "r²SCAN with spin–orbit coupling", "program": "dft", "known_error": "In our tests on 11 semiconductors with no atom heavier than tellurium, r²SCAN's split-off energies were typically 5% under the measured ones (in Carrier and Wei, arXiv:cond-mat/0403409), while its gaps are usually too narrow, and its spin splittings have had only one test against measurement (Sakano et al., arXiv:1205.3005)."}, "notes": ["The bands, and so the gap, were made self-consistent with spin–orbit coupling, with no atom moved.", "The crystal has an inversion, which with time reversal keeps every level twofold, so no band's spins are split.", "Coordinates of k are in the reciprocal axes of the conventional cell.", "The remaining notes are on the crystal's structure and ground state.", "Without spin–orbit coupling, the gap in r²SCAN+rVV10 of a compound of Pb, Bi or Po can be far wider than the real one, as it is in PbTe and Bi₂Te₃.", "With spin–orbit coupling a gap in r²SCAN+rVV10 is usually too narrow, so it needn't be nearer the real one than the gap without."], "caution": "Some of these results are doubtful; see the notes after them.", "structure": {"cell": {"a": 7.287, "b": 8.378, "c": 8.214, "beta": 100.84}, "sites": [["Cs", "4e", 0.189, 0.1449, 0.387], ["Pb", "4e", 0.3161, 0.661, 0.4783], ["S", "2a", 0, 0, 0], ["S", "4e", 0.4469, 0.032, 0.7694]], "relaxed_in": "r²SCAN+rVV10", "starting_structure": "a calculated one from the Open Quantum Materials Database"}, "values": {"r²SCAN_gap_without_the_coupling_eV": 1.36, "r²SCAN_gap_with_the_coupling_eV": 1.05, "valence_top_at": "Γ", "conduction_bottom_at": "zone-boundary point k = (0.5, 0, 0)", "valence_spin_splitting_meV": 0, "valence_spin_splitting_coefficient_α_eV_Å": 0, "conduction_spin_splitting_meV": 0, "conduction_spin_splitting_coefficient_α_eV_Å": 0}, "ground_state": {"method": "r²SCAN+rVV10", "program": "dft", "energy_above_hull_meV_per_atom": 10, "magnetic_order": "none"}, "notes_on_the_results": {"notes": ["Without the coupling, the conduction edge at the zone-boundary point k = (0.5, 0, 0) has three levels within 1.03 eV. With it, the second pair of levels there lies 838 meV higher than the first, and the third 1.47 eV higher. The closest fit to one threefold level has a split-off energy of 903 meV. That doesn't count as a value, since levels so far apart may be unrelated, and fit by chance.", "Without the coupling, the valence edge isn't a threefold level that lies clear of the other bands, so it gets no split-off energy.", "The remaining notes are on the crystal's structure and ground state.", "Another structure of this formula, one from our own calculations in space group C2/c, lies 8 meV per atom below the crystal."]}, "run_times": {"this_property": ["r²SCAN single point (14 atoms, 24 k-points): 16 s on 4 vCPUs (Intel Xeon).", "r²SCAN single point (14 atoms, 90 k-points): 11 s on 16 vCPUs (Intel Xeon).", "r²SCAN single point with band energies (14 atoms, 24 k-points, bands at 71 k-points): 7 s on 16 vCPUs (AMD EPYC).", "r²SCAN single point with band energies, 2 runs (14 atoms, 24 k-points): 7 s (bands at 10 k-points) and 8 s (bands at 22 k-points) on 4 vCPUs (AMD EPYC).", "r²SCAN+SOC single point with band energies (14 atoms, 24 k-points, with a search for the band edges over many further k-points): 67 s on 16 vCPUs (Intel Xeon).", "Together these used 25 vCPU-minutes."]}}